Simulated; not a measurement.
{"subject": "γ-InSe with Br on 6.25% of the Se sites (1.1×10²¹ cm⁻³)", "series": ["Dopants on 6.25% of the Se sites of γ-InSe (1.1×10²¹ cm⁻³)", "Br on Se in γ-InSe"], "host": {"name": "γ-InSe", "space_group": "R3m", "conventional_vectors_ang": {"a": [4.019, 0.0, 0.0], "b": [-2.01, 3.481, 0.0], "c": [0.0, 0.0, 25.252]}, "about": "Its lattice was relaxed beforehand in our DFT code, with r²SCAN+rVV10. It's the bulk layered crystal, and not a monolayer. Where the cell has several layers, only one holds a dopant.", "conduction_edge_at": "Z", "valence_edge_at": "Z"}, "cell": {"about": "One neutral dopant in a periodic cell with the undoped lattice, so the dopants form an ordered array, all of them substitutional, with no pairs, clusters or compensating defects. It doesn't show whether so much can be dissolved, or how much of it would be active in a real sample. In particular, one neutral dopant can't form a negative DX centre by taking another's electron.", "formula": "In16Se15Br", "nearest_dopants_apart_ang": 8.0, "vectors_ang": [[-8.038, 0.0, 0.0], [-4.019, -6.961, 0.0], [0.0, -4.641, 16.835]]}, "structure": {"method": "r²SCAN+rVV10 in VASP 6.6.1 (our patched build), on a k-mesh of 4×4×4, shifted off Γ, with our own optimiser. PBEsol first relaxed 12 starts with no symmetry in a cell of 64 atoms: the dopant on each of the 2 distinct sites, and on the best one or two, with its neighbours moved out or in, with a bond broken in either of two ways, and shaken. r²SCAN+rVV10 then relaxed the lowest few there, each with the symmetry that it nearly had, and the best once more with no symmetry and a bond stretched. The lowest, and up to three others that might be lower at this concentration, were then relaxed in this cell. A form with less symmetry is taken only if it's lower by about 0.03 eV. In r²SCAN+rVV10, a dopant whose valence differs from the replaced atom's began with a moment, and unless one is given lost it, or was lower without it. A hybrid's own relaxation, which wasn't run, might trap a carrier that this leaves free.", "site": "Se 3a, beside 3 In (in its layer's upper half, along z)", "point_group": "3m", "keeps_the_site's_symmetry": true, "dopant's_move_ang": 0.2, "bonds_ang": ["In 2.908", "In 2.908", "In 2.908"], "moment_bohr_magnetons": 0.84, "the_replaced_atom's_bonds_ang": ["In 2.645", "In 2.645", "In 2.645"], "atoms_near_the_dopant_ang": ["Br 0.000 0.000 0.000", "In 2.307 1.332 -1.166", "In 0.000 -2.664 -1.166", "In -2.307 1.332 -1.166", "Se 2.003 1.157 3.282", "Se 0.000 -2.313 3.282", "Se -2.003 1.157 3.282"], "other_forms": [{"energy_over_it_eV": 0.0, "site": "Se 3a, beside 3 In (in its layer's upper half, along z)", "point_group": "m", "keeps_the_site's_symmetry": false, "dopant's_move_ang": 0.22, "bonds_ang": ["In 2.819", "In 2.819", "In 3.089"], "moment_bohr_magnetons": 0.83}], "notes": ["Another site or form lies close, and the other methods might prefer it."]}, "lattice_strain": {"method": "r²SCAN+rVV10 in VASP 6.6.1 (our patched build): the doped cell's stress, less the undoped cell's and corrected for the plane waves' cutoff and the forces left on its atoms, over the host's stiffness. This is the strain that would free the cell, to first order, averaged over the dopant's orientations. It includes the free carriers' own effect. The bands below are at the undoped lattice, and the gap's further change is the undoped host's under this strain, in r²SCAN+rVV10.", "known_error": "Against measured lattices, for 17 dopants in Si, Ge, diamond, GaAs, GaSb and two oxides, the median error in the strain over the dopants' density was 0.25 Å³, or 9%, with every sign right, which passed our check. In those oxides, Nb's in SrTiO₃ was 1% too large, and Sn's in In₂O₃ 37% too small. It has no layered host.", "mean_linear_strain_percent": 0.142, "by_axis_percent": {"across c": 0.096, "along c": 0.233}, "linear_strain_over_the_dopants'_density_ang3": 1.34, "gap's_further_change_eV": -0.002}, "bands": {"method": "Each method is a self-consistent run in VASP 6.6.1 (our patched build) on the structure above, with a Gaussian smearing of 0.08 eV and no spin–orbit coupling. Our own script unfolds its orbitals by projecting them on the host's Bloch states. A doped cell's band edge is where most of the weight of the host's edge state has gone, so the dopant's own states may lie in the gap beyond it. Where the dopant splits degenerate states, an edge or valley is the mean of those that fold onto one k-point of the cell. Changes are from the same cell with no dopant, and an edge's own shift is against the mean potential at the cores of the host's atoms beyond the dopant's neighbours. A share on an atom is that of the weight within all the atoms' spheres. Carriers count as free where over half of their orbital (or 35%, if that gives a whole number of them) lies on the host's few states nearest the edge, or nearly all on its nearest dozen, and the edge itself holds some. Two filled orbitals that share one such state evenly count as one. The plane waves reach 330 eV, with the PAW files Br_GW, In_d_GW and Se_GW. Levels are from the doped cell's valence edge, and their ranges are over the k-points that were run. The dopant's own are the states with over a quarter of their weight on it, within the energies that were looked at. For these levels, an edge that isn't well defined is taken as the undoped cell's, aligned by the potential at the cores, or, in a cell with no free carriers or partly filled band, as its lowest empty level, if that is higher.", "known_error": "Which of a dopant's carriers are bound, and its own levels, weren't checked against measurements, and one dopant in a cell can't be a mixture of charge states. Mo on 6.25% of In₂O₃'s In sites has no free electrons here in HSE06, though measured Mo-doped films have 2 to 5×10²⁰ cm⁻³. In our tests on F in ZnO and Al in Si, a cutoff of 620 eV with finer grids moved the meta-GGAs' change of gap, Fermi level and mass by at most 1%. For Al in 54 atoms of Si, a finer k-mesh moved HSE06's by 3%, 1% and under 1%. The array's shape matters. For 147 dopants in two shapes of cell, scaled to one concentration, r²SCAN's change of gap differed by a median of 0.012 eV (28% of it), and for one in ten by over 0.04 eV, or more than its own size. ", "HSE06, a screened hybrid": {"k_mesh": "3×3×3, through Γ", "spin": "It was started with a moment, and the array's moments are all parallel. An edge's level is the two spins' mean.", "outcome": "The dopant mixes so strongly with the host's conduction band that its electrons are neither clearly free nor clearly bound, so they are given no number, Fermi level or mass.", "moment_bohr_magnetons": {"in_the_dopant's_sphere": 0.04, "in_its_neighbours'": 0.15}, "undoped_gap_eV": 1.119, "conduction_edge": {"note": "It isn't well defined, since the dopant spreads its weight over levels that lie well apart.", "split_in_the_minority_spin_between": [{"shift_eV": -0.091, "weight_percent": 81}, {"shift_eV": 0.218, "weight_percent": 17}]}, "valence_edge": {"shift_eV": -0.111, "weight_kept_percent": 96, "on_the_dopant_percent": 1.9, "minority_spin_over_majority_eV": 0.025}, "impurity_bands_in_the_gap": [{"spin": "majority", "mean_eV": 1.18, "range_eV": [0.65, 1.4], "filled_percent": 90, "on_the_dopant_percent": 11, "on_its_neighbours_percent": 37, "can_hold_electrons": 1}], "energies_looked_at_eV": [-1.1, 4.1]}, "r²SCAN, a meta-GGA": {"k_mesh": "6×6×6, shifted off Γ", "spin": "It was started with a moment, and the array's moments are all parallel. An edge's level is the two spins' mean.", "outcome": "The dopant mixes so strongly with the host's conduction band that its electrons are neither clearly free nor clearly bound, so they are given no number, Fermi level or mass.", "moment_bohr_magnetons": {"cell": 0.88, "in_the_dopant's_sphere": 0.04, "in_its_neighbours'": 0.16}, "undoped_gap_eV": 0.81, "conduction_edge": {"note": "It isn't well defined, since the dopant spreads its weight over levels that lie well apart.", "split_in_the_majority_spin_between": [{"shift_eV": -0.393, "weight_percent": 18}, {"shift_eV": 0.018, "weight_percent": 80}]}, "valence_edge": {"shift_eV": -0.108, "weight_kept_percent": 96, "on_the_dopant_percent": 1.9, "minority_spin_over_majority_eV": 0.021}, "gap_between_the_cell's_filled_and_empty_bands_at_the_k_points_run_eV": -0.344, "notes": ["The cell's own gap is negative, as its filled and empty bands overlap."]}, "TASK, a meta-GGA made for band gaps": {"k_mesh": "6×6×6, shifted off Γ", "spin": "It was started with a moment, and the array's moments are all parallel. An edge's level is the two spins' mean.", "outcome": "The dopant mixes so strongly with the host's conduction band that its electrons are neither clearly free nor clearly bound, so they are given no number, Fermi level or mass.", "moment_bohr_magnetons": {"cell": 0.99, "in_the_dopant's_sphere": 0.03, "in_its_neighbours'": 0.14}, "undoped_gap_eV": 1.485, "gap_change_eV": 0.067, "conduction_edge": {"shift_eV": -0.04, "weight_kept_percent": 79, "on_the_dopant_percent": 2.5, "split_in_the_minority_spin_between": [{"shift_eV": -0.082, "weight_percent": 79}, {"shift_eV": 0.29, "weight_percent": 19}], "minority_spin_over_majority_eV": -0.084}, "valence_edge": {"shift_eV": -0.107, "weight_kept_percent": 96, "on_the_dopant_percent": 1.7, "minority_spin_over_majority_eV": 0.03}, "gap_between_the_cell's_filled_and_empty_bands_at_the_k_points_run_eV": 0.117, "impurity_bands_in_the_gap": [{"spin": "majority", "mean_eV": 1.23, "range_eV": [0.82, 1.39], "filled_percent": 100, "on_the_dopant_percent": 9, "on_its_neighbours_percent": 37, "can_hold_electrons": 1}], "energies_looked_at_eV": [-1.1, 4.1], "notes": ["The cell's own gap is narrower than that between these edges, since other states lie between them."]}, "LAK, a meta-GGA made for gaps and bonding": {"k_mesh": "6×6×6, shifted off Γ", "spin": "It was started with a moment, and the array's moments are all parallel. An edge's level is the two spins' mean.", "outcome": "The dopant mixes so strongly with the host's conduction band that its electrons are neither clearly free nor clearly bound, so they are given no number, Fermi level or mass.", "moment_bohr_magnetons": {"cell": 0.99, "in_the_dopant's_sphere": 0.05, "in_its_neighbours'": 0.18}, "undoped_gap_eV": 1.149, "conduction_edge": {"note": "It isn't well defined, since the dopant spreads its weight over levels that lie well apart.", "split_in_the_minority_spin_between": [{"shift_eV": -0.063, "weight_percent": 83}, {"shift_eV": 0.183, "weight_percent": 16}]}, "valence_edge": {"shift_eV": -0.103, "weight_kept_percent": 96, "on_the_dopant_percent": 1.8, "minority_spin_over_majority_eV": 0.028}, "gap_between_the_cell's_filled_and_empty_bands_at_the_k_points_run_eV": 0.022, "impurity_bands_in_the_gap": [{"spin": "majority", "mean_eV": 1.0, "range_eV": [0.56, 1.17], "filled_percent": 99, "on_the_dopant_percent": 10, "on_its_neighbours_percent": 38, "can_hold_electrons": 1}], "energies_looked_at_eV": [-1.0, 3.5]}}, "run_times": ["PBEsol relaxation of a doped cell in VASP, 12 runs (64 atoms): 298 to 831 s each on 8 vCPUs (AMD EPYC, Intel Xeon).", "r²SCAN+rVV10 relaxation of a doped cell in VASP, 6 runs (32 to 64 atoms): 1,222 to 4,228 s each on 32 vCPUs (AMD EPYC, Intel Xeon).", "r²SCAN+rVV10 relaxation of a doped cell in VASP (32 atoms): 430 s on 16 vCPUs (AMD EPYC).", "r²SCAN bands of the doped cell in VASP, 2 runs (32 atoms): 543 to 1,238 s each on 32 vCPUs (AMD EPYC, Intel Xeon).", "r²SCAN+rVV10 stress of the doped cell in VASP (32 atoms): 1,319 s on 32 vCPUs (AMD EPYC).", "r²SCAN+rVV10 stress of the undoped cell in VASP (32 atoms): 882 s on 32 vCPUs (AMD EPYC).", "r²SCAN bands of the undoped cell in VASP (32 atoms): 803 s on 32 vCPUs (AMD EPYC).", "r²SCAN bands of the undoped cell with carriers in a uniform background in VASP (32 atoms): 889 s on 32 vCPUs (Intel Xeon).", "TASK bands of the doped cell in VASP (32 atoms): 1,481 s on 32 vCPUs (AMD EPYC).", "TASK bands of the undoped cell in VASP (32 atoms): 934 s on 32 vCPUs (AMD EPYC).", "TASK bands of the undoped cell with carriers in a uniform background in VASP (32 atoms): 714 s on 32 vCPUs (Intel Xeon).", "LAK bands of the doped cell in VASP (32 atoms): 812 s on 32 vCPUs (Intel Xeon).", "LAK bands of the undoped cell in VASP (32 atoms): 728 s on 32 vCPUs (Intel Xeon).", "LAK bands of the undoped cell with carriers in a uniform background in VASP (32 atoms): 780 s on 32 vCPUs (AMD EPYC).", "HSE06 bands of the doped cell in VASP (32 atoms): 13,117 s on 32 vCPUs (AMD EPYC).", "HSE06 bands of the undoped cell in VASP (32 atoms): 4,835 s on 32 vCPUs (AMD EPYC).", "HSE06 bands of the undoped cell with carriers in a uniform background in VASP (32 atoms): 7,649 s on 32 vCPUs (AMD EPYC)."]}